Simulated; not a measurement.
{"formula": "Ti4GeSi3", "space_group": "P2_1/m", "property": "electric field gradients and quadrupole couplings", "method": {"name": "r²SCAN", "program": "dft", "known_error": "In our tests on 74 crystals, 83 quadrupole couplings of various elements lay typically 10% from the measured ones, and within 25% four times in five, though small ones can be far off."}, "notes": ["The gradients are for atoms at rest. Vzz is the tensor's principal value of largest size. A coupling is the size of eQVzz/h, for the isotope's tabulated quadrupole moment Q (Stone, IAEA, INDC(NDS)-0833, 2021). A site's number counts its element's sites in the structure's order."], "caution": "Some of these results are doubtful; see the notes after them.", "structure": {"cell": {"a": 5.018, "b": 3.649, "c": 13.133, "beta": 90.07}, "sites": [["Ti", "2e", 0.1252, 0.25, 0.0842], ["Ti", "2e", 0.1288, 0.25, 0.5871], ["Ti", "2e", 0.3662, 0.25, 0.8399], ["Ti", "2e", 0.3715, 0.25, 0.3413], ["Ge", "2e", 0.847, 0.25, 0.7737], ["Si", "2e", 0.6423, 0.25, 0.0223], ["Si", "2e", 0.6446, 0.25, 0.5214], ["Si", "2e", 0.8465, 0.25, 0.2735]], "relaxed_in": "r²SCAN", "starting_structure": "an ordered model of a disordered alloy, made by putting other elements into a structure from the Materials Project or the Crystallography Open Database and relaxing it with the learned potential PET-OMat"}, "values": {"sites": {"Ti1": {"Vzz_1e21_V_per_m2": -1.09, "asymmetry": 0.29, "Vzz_axis": "towards a neighbouring Si", "isotope": "49Ti", "quadrupole_coupling_size_MHz": 6.52, "highest_NQR_line_MHz": 1.39}, "Ti2": {"Vzz_1e21_V_per_m2": -0.82, "asymmetry": 0.04, "Vzz_axis": "towards a neighbouring Si", "isotope": "49Ti", "quadrupole_coupling_size_MHz": 4.87, "highest_NQR_line_MHz": 1.04}, "Ti3": {"Vzz_1e21_V_per_m2": -0.41, "asymmetry": 0.79, "Vzz_axis": "at 46° to its shortest bond (to Ge)", "isotope": "49Ti", "quadrupole_coupling_size_MHz": 2.44, "highest_NQR_line_MHz": 0.488}, "Ti4": {"Vzz_1e21_V_per_m2": -0.85, "asymmetry": 0.76, "Vzz_axis": "towards a neighbouring Si", "isotope": "49Ti", "quadrupole_coupling_size_MHz": 5.09, "highest_NQR_line_MHz": 1.02}, "Ge": {"Vzz_1e21_V_per_m2": -4.18, "asymmetry": 0.65, "isotope": "73Ge", "quadrupole_coupling_size_MHz": 19.8, "highest_NQR_line_MHz": 3.19}, "Si1": {"Vzz_1e21_V_per_m2": -1.35, "asymmetry": 0.38}, "Si2": {"Vzz_1e21_V_per_m2": -1.26, "asymmetry": 0.31}, "Si3": {"Vzz_1e21_V_per_m2": -1.78, "asymmetry": 0.73}}}, "ground_state": {"method": "r²SCAN", "program": "dft", "energy_above_hull_meV_per_atom": 14, "magnetic_order": "none"}, "notes_on_the_results": {"notes": ["At Ge, Si1, Si2 and Si3, a coarser mesh of k-points may change the gradient by up to a quarter, or by 0.04 × 10²¹ V/m² where it is small."]}, "run_times": {"this_property": ["r²SCAN single point with electric field gradients, 2 runs (16 atoms): 11 s (360 k-points) and 21 s (784 k-points) on 16 vCPUs (AMD EPYC)."]}}